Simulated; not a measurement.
{"formula": "NiSiSe", "space_group": "Pca2_1", "property": "band gap", "method": {"name": "HSE06, without phonons or spin–orbit coupling, but for the values that name the coupling", "program": "dft", "known_error": "In our tests on eight compounds of Cr, Fe, Co or Ni without moments, HSE06's gap was always wider than the measured one, by 0.5 to 2.3 eV, about as much as it lay above plain r²SCAN's."}, "notes": ["HSE06's band edges were sought on its k-mesh, at points where the ground state's bands lie at or near their edges, and where its own levels pointed to a narrower gap. So a place that symmetry doesn't fix is usually taken from those bands, and is only rough.", "Coordinates of k are in the reciprocal axes of the conventional cell."], "structure": {"cell": {"a": 5.68, "b": 5.756, "c": 5.645}, "sites": [["Ni", "4a", 0.0101, 0.2406, 0], ["Si", "4a", 0.1196, 0.1195, 0.3787], ["Se", "4a", 0.1201, 0.6357, 0.1155]], "relaxed_in": "r²SCAN", "starting_structure": "a calculated one from the Alexandria database"}, "values": {"band_gap_eV": 0.36, "gap_type": "indirect", "valence_top_at": "near k = (0.34, 0.34, 0)", "conduction_bottom_at": "near k = (0, 0.1, 0)", "least_direct_gap_eV": 0.85, "least_direct_gap_at": "near k = (0.22, 0, 0)", "band_gap_with_spin_orbit_eV": 0.34}, "ground_state": {"method": "r²SCAN", "program": "dft", "energy_above_hull_meV_per_atom": 202, "band_gap_eV": 0.22, "magnetic_order": "none"}, "notes_on_the_results": {"notes": ["The gap with spin–orbit coupling is HSE06's, less the 0.02 eV that the coupling takes from the gap in r²SCAN on this structure."]}, "run_times": {"this_property": ["HSE06 single point with band energies, 3 runs (12 atoms, 5×5×5 k-mesh): from 39 s to 78 s (both of those: bands at 11 k-points) on 16 vCPUs, summing to 2.6 min.", "HSE06 single point (12 atoms, 5×5×5 k-mesh): 26 s on 16 vCPUs (AMD EPYC).", "r²SCAN+SOC single point with band energies (12 atoms, 96 k-points, with a search for the band edges over many further k-points): 29 s on 16 vCPUs (AMD EPYC).", "Together these used 56 vCPU-minutes.", "Of these, the runs added for a study of the band edges with spin–orbit coupling (methods run: r²SCAN+SOC) used 7.7 vCPU-minutes.", "A calculation may also rest on runs that weren't added for it."]}}